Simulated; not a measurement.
{"formula": "Ba3Al2HfO8", "space_group": "P-3m1", "property": "spin–orbit splittings at the band edges", "method": {"name": "r²SCAN with spin–orbit coupling", "program": "dft", "known_error": "In our tests on 11 semiconductors with no atom heavier than tellurium, r²SCAN's split-off energies were typically 5% under the measured ones (in Carrier and Wei, arXiv:cond-mat/0403409), while its gaps are usually too narrow, and its spin splittings have had only one test against measurement (Sakano et al., arXiv:1205.3005)."}, "notes": ["The bands, and so the gap, were made self-consistent with spin–orbit coupling, with no atom moved.", "The crystal has an inversion, which with time reversal keeps every level twofold, so no band's spins are split.", "The remaining notes are on the crystal's structure and ground state.", "The gap in r²SCAN is typically 20 to 30% too narrow, by our tests."], "values": {"r²SCAN_gap_without_the_coupling_eV": 4.61, "r²SCAN_gap_with_the_coupling_eV": 4.58, "valence_top_at": "K", "conduction_bottom_at": "Γ", "valence_spin_splitting_meV": 0, "valence_spin_splitting_coefficient_α_eV_Å": 0, "conduction_split_off_energy_eV": 0.16, "conduction_spin_splitting_meV": 0, "conduction_spin_splitting_coefficient_α_eV_Å": 0}, "structure": {"cell": {"a": 5.749, "c": 7.408}, "sites": [["Ba", "1a", 0, 0, 0], ["Ba", "2d", "1/3", "2/3", 0.3196], ["Al", "2d", "1/3", "2/3", 0.7648], ["Hf", "1b", 0, 0, 0.5], ["O", "2d", "1/3", "2/3", 0.9946], ["O", "6i", 0.1688, 0.8312, 0.6674]], "relaxed_in": "r²SCAN", "starting_structure": "a calculated one from the Alexandria database"}, "ground_state": {"method": "r²SCAN", "program": "dft", "energy_above_hull_meV_per_atom": 50, "magnetic_order": "none"}, "notes_on_the_results": {"notes": ["Without the coupling, the conduction edge at Γ has three levels within 140 meV. With it, the second pair of levels there lies 115 meV higher than the first, and the third 248 meV higher. That fits one threefold level which the crystal field has split, with a split-off energy of 162 meV, though the levels' orbitals weren't examined.", "Without the coupling, the valence edge isn't a threefold level that lies clear of the other bands, so it gets no split-off energy."]}, "run_times": {"this_property": ["r²SCAN+SOC single point with band energies (14 atoms, 48 k-points, with a search for the band edges over many further k-points): 9 s on 16 vCPUs (AMD EPYC)."]}}